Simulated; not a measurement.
{"formula": "AgMgGaF6", "space_group": "P-31c", "property": "point defect", "of": {"defect": "Ag vacancy"}, "method": {"name": "r²SCAN supercell at one k-point, searched from several starting structures in PBEsol, corrected for its size, and set against HSE06's band edges", "program": "VASP 6.6.1, with our DFT code for the band edges and the permittivity, and pydefect 0.10.1 for the correction"}, "notes": ["Charges from +1 to −1 were calculated, in a supercell of 72 atoms whose images lie 10.3 Å apart. There, at one mean-value k-point, away from Γ, VASP relaxed six defect structures with PBEsol, and then, with r²SCAN, the best at each charge that the defect held. A relaxation stops, often at its first step in the second functional, once it is predicted to gain under 4 meV more in the first or 8 meV in the second, and that gain is counted. One that runs out of steps may have up to 50 meV left. The size correction (after Kumagai and Oba) uses a static permittivity of 5.6.", "The remaining notes are on the crystal's structure and ground state.", "r²SCAN puts Cu's and Ag's filled d levels too high, so such a compound's gap is typically 1 to 2 eV too narrow, and can close."], "caution": "Some of these results are doubtful; see the notes after them.", "values": {"stable_charges": null, "transition_levels": null, "formation_energy_with_fermi_level_at_valence_band_top_eV": null, "formation_energy_with_fermi_level_in_mid_gap_eV": null}, "structure": {"cell": {"a": 5.202, "c": 10.284}, "sites": [["Ag", "2b", 0, 0, 0], ["Mg", "2c", "1/3", "2/3", 0.25], ["Ga", "2d", "2/3", "1/3", 0.25], ["F", "12i", 0.0132, 0.3806, 0.6482]], "relaxed_in": "r²SCAN", "starting_structure": "a calculated one from the Alexandria database"}, "ground_state": {"method": "r²SCAN", "program": "our DFT code", "energy_above_hull_meV_per_atom": 28, "magnetic_order": "none"}, "notes_on_the_results": {"notes": ["The band edges are HSE06's, by our DFT code, 4.6 eV apart. Aligned by the mean electrostatic potential, HSE06's valence-band top lies 1.13 eV below r²SCAN's, and its conduction-band bottom 0.55 eV above r²SCAN's, whose gap is 2.88 eV with the supercell's settings. Unless it is said below, a deep level stays put while those edges move, so its depth changes by that edge's shift.", "The defect's levels aren't settled, since at a charge of +1 a run didn't finish or didn't settle.", "The study goes on without counting those runs of the defect, so none of the numbers below is settled. That leaves no calculated state at a charge of +1, though one there may be stable. It may lie far lower, so any formation energy below may be far too high, and any charge beyond those that were calculated is a guess. As the Fermi level rises through the gap, the defect's charge goes from 0 to −1. (0/−1) lies 1.90 eV above the valence-band top and 2.66 eV below the conduction-band bottom: its hole traps itself on a single Ag (one with 6 F neighbours). That comes from the closed shell's own orbital, counted from the band edge, which avoids the self-interaction that spreads such a carrier. This level moves with that edge, so HSE06's shift is no part of its depth.", "At a charge of −1, its 6 nearest F (at first 2.47 Å away) move about 0.05 Å outwards. At a charge of 0 the defect has the trapped hole. 85% of its orbital is on one Ag. The Ag's 6 bonds to F, of 2.46 Å, shorten by between 0.01 and 0.23 Å.", "Formation energy, not settled: −0.56 eV with the Fermi level in mid-gap (−0.19 eV at the valence-band top and −2.84 eV at the conduction-band bottom), under the conditions of growth that favour the defect most, with a chemical potential, counted from the element at 0 K, of −1.02 eV for Ag, in equilibrium with solid GaF₃ from the Materials Project, solid MgF₂ from the Materials Project, solid Ag₂MgGaF₇ (structure by analogy) and solid AgF₂ from the Materials Project. Under the conditions that favour it least, it costs 0.98 eV more. Where the energy is below zero, the defect would form until it had moved the Fermi level. These energies put the crystal 28 meV per atom above its competing phases of other formulas, which is within the functional's error, so it is taken as level with them, which narrows the chemical potentials' range or fixes them.", "At a charge of 0 the defect can capture an electron from the conduction-band bottom, which frees 2.66 eV. Its luminescence isn't settled, since its levels aren't, so these numbers are only for information. The atoms then move, by 4.1 amu^½ Å in mass-weighted distance, and give 1.46 eV to phonons, so the emission peaks at 1.20 eV. Of that relaxation, 0.44 eV is the correction for the cell's size, mostly for the ions' polarisation beyond it. The motion and its forces are only those within the cell. By the forces that set off that motion, the phonons' mean energy is 52 meV, and so the Huang–Rhys factor is 28. That makes the band 0.65 eV wide at half its height in the cold, and 0.74 eV at 300 K. The two states' parabolas cross 0.25 eV up, which is the classical barrier to capture without light. Any error in HSE06's gap passes into these energies.", "At a charge of +1 at least one starting structure didn't settle, or rearranged the whole cell, and is left out."], "on_the_method": {"known_error": "This sort of defect wasn't checked systematically, but donors' levels deeper than 0.1 eV were 0.4 eV from measured ones on average, and anion vacancies' 0.6 eV; formation energies were 0.5 eV off for Schottky and Frenkel pairs, nearly all in halides, and a like calculation of neutral oxygen vacancies was 0.8 eV off."}}, "run_times": {"this_property": ["Our DFT code, r²SCAN single point, 2 runs (18 atoms): 8 s (48 k-points) and 14 s (196 k-points) on 4 vCPUs (AMD EPYC).", "Our DFT code, HSE06 single point with band energies (18 atoms, 48 k-points, bands at 2 k-points): 78 s on 16 vCPUs (Intel Xeon).", "Our DFT code, r²SCAN single point with band energies (18 atoms, 108 k-points, bands at 4 k-points): 12 s on 4 vCPUs (AMD EPYC).", "Our DFT code, r²SCAN DFPT Γ-point phonons, permittivity and Born charges with their ground state (18 atoms, 75 k-points, further k-points of its own for the field's response): 42 s on 16 vCPUs (AMD EPYC).", "pydefect, finite-size charge corrections, 7 runs: 1 to 3 s each on 4 vCPUs, summing to 13 s.", "Its runs, timed or not, include those on the perfect crystal, and any on an element, but not those behind its hull of competing phases."]}}